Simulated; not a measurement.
{"material": "Pd₂Ga on diamond(001)", "family": "contacts to diamond", "design": {"semiconductor": "diamond", "face": "(001)", "contact": "Pd2Ga", "termination": null}, "name": "Pd₂Ga on diamond(001)", "semiconductor": "diamond", "semiconductor_face": "(001)", "contact": "Pd2Ga", "contact_structure": "relaxed from COD 8102983", "contact_space_group": "Pnma", "spin": "none, so any magnetic order is left out", "terminating_element": null, "segregated_element": null, "method": "Periodic cells of alternating semiconductor and contact, each with two interfaces and its own orientation of the contact, which takes the strain. The learned potential PET-MAD chose each cell's endings and arrangement. Our DFT code then relaxed all but the semiconductor's middle in r²SCAN (PAW, 480 eV). A barrier joins r²SCAN's Fermi level to the bulk's HSE06 band edges through the electrostatic potential in that middle, with spin–orbit coupling in the valence edge. It and the interface energy are means of the cell's two interfaces. The interface energy is against the bulk semiconductor and the strained contact, whose strain energy is the learned potential's, at the chemical potentials given, which are in the middle of any range that is left free, and against the pure element for any added atoms. That with no reservoir has each cell at the potentials that favour it least, of those that the two crystals allow. A relaxation has settled once its forces are under 0.12 eV/Å and the next step promises under 0.03 eV, or once they are under 0.35 eV/Å and two steps have gained under 0.03 eV.", "check_against_measurements": {"summary": "This method failed its comparison with measurements on such contacts. Against published hole barriers of 38 contacts on bare or terminated diamond, it was 0.62 eV off (root mean square), and 0.31 eV too high on average. The difference between two contacts or terminations was 0.66 eV off, which ties with the 0.67 eV of predicting none. Compounds and interface energies are unchecked. That comparison came before terminated faces were made to keep their order, and a rerun of most of those cases was no better. The calculated gap is 5.30 eV, against a measured 5.47 (as quoted by Baumann and Nemanich, Journal of Applied Physics 83, 2072, 1998). So these values are this method's, and aren't known to be a real contact's.", "properties": {}}, "notes": ["with one cell, the barrier is that of the arrangement found, and another search could give a different one", "every interface is clean and at 0 K; the search lets the outer 3 to 4 Å of each crystal mix, which for a reactive metal can take up most or all of the contact, as that may be only 11 Å thick", "the search is short and can miss the lowest arrangement, and the barriers have no image lowering or band bending", "the k-mesh is shifted to leave out the zone's centre, so states at a band's very edge aren't sampled; a negative barrier means that the Fermi level lies in the band, and its size is rough", "VASP supplied the band edges' small steps from the k-mesh to the true extrema, and the spin–orbit shift"], "electron_barrier_eV": 4.36, "hole_barrier_eV": 0.94, "hse06_band_gap_eV": 5.3, "interface_energy_J_per_m2": 4.56, "interface_energy_with_no_reservoir_J_per_m2": 4.7, "values_are": "means over the cells", "cells_without_a_result": 0, "barrier_standard_error_eV": 0.14, "barrier_standard_error_is": "from the 0.14 eV by which such a contact's cells usually scatter", "chemical_potentials_against_the_elements_eV": {"C": 0.0, "Pd": -0.49, "Ga": -0.98}, "cells": [{"contact_face": "(100)", "contact_strains_percent": [-3.2, -6.8], "area_angstrom2": 57.1, "formula": "C196Ga20Pd42", "electron_barrier_eV": 4.36, "hole_barrier_eV": 0.94, "interface_energy_J_per_m2": 4.56, "k_mesh": [4, 4, 1], "largest_force_eV_per_angstrom": 0.235, "relaxation_settled": true, "thickest_mixed_layer_angstrom": 0.0, "contact_atoms": 62, "contact_atoms_over_3.6_angstrom_from_the_semiconductors": 40, "structure_from_the_learned_potential": {"lattice_angstrom": [[7.553, 0.0, 0.0], [0.0, 7.553, 0.0], [-2.505, 0.64, 35.954]], "species": ["Pd", "Pd", "Pd", "Pd", "Pd", "Pd", "Ga", "Ga", "Ga", "Ga", "Pd", "Pd", "Pd", "Pd", "Pd", "C", "C", "C", "C", "C", "C", "C", "C", "C", "C", "C", "C", "C", "C", "C", "C", "C", "C", "C", "C", "C", "C", "C", "C", "C", "C", "C", "C", "C", "C", "C", "C", "C", "C", "C", "C", "C", "C", "C", "C", "C", "C", "C", "C", "C", "C", "C", "C", "C", "C", "C", "C", "C", "C", "C", "C", "C", "C", "C", "C", "C", "C", "C", "C", "C", "C", "C", "C", "C", "C", "C", "C", "C", "C", "C", "C", "C", "C", "C", "C", "C", "C", "C", "C", "C", "C", "C", "C", "C", "C", "C", "C", "C", "C", "C", "C", "C", "C", "C", "C", "C", "C", "C", "C", "C", "C", "C", "C", "C", "C", "C", "C", "C", "C", "C", "C", "C", "C", "C", "C", "C", "C", "C", "C", "C", "C", "C", "C", "C", "C", "C", "C", "C", "C", "C", "C", "C", "C", "C", "C", "C", "C", "C", "C", "C", "C", "C", "C", "C", "C", "C", "C", "C", "C", "C", "C", "C", "C", "C", "C", "C", "C", "C", "C", "C", "C", "C", "C", "C", "C", "C", "C", "C", "C", "C", "C", "C", "C", "C", "C", "C", "C", "C", "C", "C", "C", "C", "C", "C", "C", "C", "C", "C", "C", "C", "C", "Pd", "Pd", "Pd", "Pd", "Pd", "Ga", "Ga", "Ga", "Ga", "Pd", "Pd", "Pd", "Pd", "Pd", "Pd", "Pd", "Pd", "Ga", "Ga", "Ga", "Ga", "Pd", "Pd", "Pd", "Pd", "Pd", "Pd", "Pd", "Pd", "Ga", "Ga", "Ga", "Ga", "Pd", "Pd", "Pd", "Pd", "Pd", "Pd", "Pd", "Pd", "Ga", "Ga", "Ga", "Ga", "Pd", "Pd"], "cartesian_positions_angstrom": [[1.733, 4.236, -14.137], [1.732, 0.779, -14.142], [6.5, 6.274, -13.554], [6.54, 2.492, -13.315], [3.826, 6.292, -12.989], [3.516, 2.499, -12.9], [1.316, 6.288, -12.872], [1.161, 2.512, -12.165], [5.075, 4.01, -11.716], [5.077, 1.026, -11.685], [7.449, 4.741, -11.325], [7.448, 0.285, -11.324], [2.612, 4.677, -11.261], [2.613, 0.351, -11.255], [5.074, 6.285, -10.548], [7.55, 6.292, -9.842], [2.531, 6.292, -9.833], [5.038, 1.731, -9.688], [0.002, 1.699, -9.68], [-0.002, 3.334, -9.68], [2.514, 1.715, -9.658], [2.513, 3.327, -9.658], [5.038, 3.305, -9.69], [1.263, 6.296, -9.024], [3.706, 6.292, -8.966], [6.385, 6.294, -8.959], [3.78, 1.372, -8.88], [6.29, 3.668, -8.882], [6.29, 1.368, -8.886], [3.783, 3.668, -8.879], [1.258, 1.372, -8.868], [1.255, 3.665, -8.866], [3.784, 0.027, -8.089], [6.292, 0.024, -8.084], [1.262, 0.03, -8.075], [3.782, 5.009, -8.082], [6.298, 5.011, -8.081], [1.263, 5.008, -8.073], [6.298, 2.515, -7.881], [1.257, 2.517, -7.865], [3.785, 2.518, -7.878], [7.562, 5.03, -7.161], [7.56, 0.002, -7.166], [5.035, 0.009, -7.172], [2.518, 0.012, -7.166], [2.518, 5.025, -7.16], [5.039, 5.027, -7.171], [-0.001, 2.52, -7.03], [5.04, 2.516, -7.041], [2.525, 2.518, -7.035], [5.04, 6.294, -6.281], [7.554, 6.294, -6.268], [2.521, 6.296, -6.278], [7.551, 3.797, -6.209], [2.524, 1.245, -6.21], [7.548, 1.239, -6.212], [5.042, 1.246, -6.209], [2.522, 3.791, -6.21], [5.035, 3.788, -6.212], [3.781, 6.297, -5.369], [6.294, 6.294, -5.364], [1.262, 6.299, -5.366], [1.259, 1.239, -5.331], [1.26, 3.795, -5.334], [6.297, 1.24, -5.322], [3.782, 1.244, -5.324], [6.294, 3.796, -5.33], [3.778, 3.79, -5.326], [6.294, 5.042, -4.451], [1.26, 2.518, -4.453], [3.778, 5.042, -4.455], [6.293, 2.52, -4.449], [1.259, 7.548, -4.447], [3.778, 2.518, -4.445], [1.259, 5.042, -4.455], [3.776, 7.547, -4.45], [6.294, 7.545, -4.448], [0.0, 0.0, -3.561], [0.0, 2.518, -3.561], [0.0, 5.036, -3.561], [2.518, 0.0, -3.561], [2.518, 2.518, -3.561], [2.518, 5.036, -3.561], [5.036, 0.0, -3.561], [5.036, 2.518, -3.561], [5.036, 5.036, -3.561], [0.0, 1.259, -2.67], [0.0, 3.777, -2.67], [0.0, 6.294, -2.67], [2.518, 1.259, -2.67], [2.518, 3.777, -2.67], [2.518, 6.294, -2.67], [5.036, 1.259, -2.67], [5.036, 3.777, -2.67], [5.036, 6.294, -2.67], [1.259, 6.294, -1.78], [1.259, 1.259, -1.78], [1.259, 3.777, -1.78], [3.777, 6.294, -1.78], [3.777, 1.259, -1.78], [3.777, 3.777, -1.78], [6.294, 6.294, -1.78], [6.294, 1.259, -1.78], [6.294, 3.777, -1.78], [1.259, 7.553, -0.89], [1.259, 2.518, -0.89], [1.259, 5.036, -0.89], [3.777, 7.553, -0.89], [3.777, 2.518, -0.89], [3.777, 5.036, -0.89], [6.294, 7.553, -0.89], [6.294, 2.518, -0.89], [6.294, 5.036, -0.89], [2.518, 5.036, 0.0], [2.518, 0.0, 0.0], [2.518, 2.518, 0.0], [5.036, 5.036, 0.0], [5.036, 0.0, 0.0], [5.036, 2.518, 0.0], [7.553, 5.036, 0.0], [7.553, 0.0, 0.0], [7.553, 2.518, 0.0], [2.518, 6.294, 0.89], [2.518, 1.259, 0.89], [2.518, 3.777, 0.89], [5.036, 6.294, 0.89], [5.036, 1.259, 0.89], [5.036, 3.777, 0.89], [7.553, 6.294, 0.89], [7.553, 1.259, 0.89], [7.553, 3.777, 0.89], [3.777, 3.777, 1.78], [3.777, 6.294, 1.78], [3.777, 1.259, 1.78], [6.294, 3.777, 1.78], [6.294, 6.294, 1.78], [6.294, 1.259, 1.78], [1.259, 3.777, 1.78], [1.259, 6.294, 1.78], [1.259, 1.259, 1.78], [3.777, 5.036, 2.67], [3.777, 7.553, 2.67], [3.777, 2.518, 2.67], [6.294, 5.036, 2.67], [6.294, 7.553, 2.67], [6.294, 2.518, 2.67], [1.259, 5.036, 2.67], [1.259, 7.553, 2.67], [1.259, 2.518, 2.67], [5.036, 2.518, 3.561], [5.036, 5.036, 3.561], [5.036, 0.0, 3.561], [7.553, 2.518, 3.561], [7.553, 5.036, 3.561], [7.553, 0.0, 3.561], [2.518, 2.518, 3.561], [2.518, 5.036, 3.561], [2.518, 0.0, 3.561], [7.549, 3.761, 4.44], [2.513, 3.766, 4.435], [2.518, 6.308, 4.435], [5.035, 6.31, 4.438], [7.558, 6.313, 4.437], [5.035, 3.759, 4.442], [7.554, 1.253, 4.475], [2.516, 1.26, 4.474], [5.033, 1.26, 4.477], [1.254, 3.763, 5.315], [6.296, 6.306, 5.318], [3.775, 6.311, 5.32], [3.771, 3.759, 5.315], [1.261, 6.311, 5.319], [6.293, 3.761, 5.328], [3.775, 1.255, 5.383], [1.259, 1.258, 5.381], [6.292, 1.256, 5.38], [1.253, 5.036, 6.144], [6.296, 5.036, 6.146], [3.774, 5.033, 6.144], [3.769, -0.01, 6.268], [1.263, 7.543, 6.272], [6.291, 2.513, 6.275], [1.265, 2.53, 6.27], [3.774, 2.527, 6.268], [6.293, 7.546, 6.279], [2.508, 5.041, 6.985], [5.041, 5.026, 6.986], [7.549, 5.038, 6.992], [2.517, 2.547, 7.187], [7.557, 7.533, 7.193], [5.04, 2.534, 7.192], [5.032, 7.521, 7.191], [2.516, 7.523, 7.182], [7.548, 2.545, 7.188], [2.512, 6.19, 7.982], [2.509, 3.891, 7.984], [5.037, 3.877, 7.985], [7.553, 6.186, 7.996], [5.035, 6.174, 7.988], [7.548, 3.889, 7.99], [0.082, 1.263, 8.069], [4.964, 1.251, 8.079], [2.524, 1.256, 8.129], [3.766, 5.838, 8.767], [3.776, 4.229, 8.764], [1.264, 5.852, 8.794], [1.25, 4.225, 8.793], [6.289, 4.25, 8.789], [6.295, 5.822, 8.794], [3.788, 1.263, 8.942], [1.254, 1.261, 8.94], [6.331, 1.253, 9.664], [3.868, 2.874, 10.37], [3.871, 7.202, 10.368], [1.151, 2.806, 10.432], [1.152, 7.264, 10.434], [6.332, 3.543, 10.796], [6.334, 6.522, 10.806], [2.431, 5.037, 11.289], [2.572, 1.259, 11.982], [4.788, 5.028, 12.018], [5.085, 1.266, 12.103], [0.247, 5.022, 12.419], [0.207, 1.266, 12.67], [3.017, 6.77, 13.256], [3.01, 3.3, 13.257], [5.922, 3.225, 13.742], [5.932, 6.842, 13.709], [0.697, 3.186, 14.356], [0.705, 6.884, 14.332], [4.544, 1.256, 14.53], [4.522, 5.04, 14.639], [2.135, 1.261, 15.02], [2.117, 5.032, 15.178], [6.793, 1.24, 15.685], [6.81, 5.054, 15.768], [4.066, 3.11, 16.256], [4.084, 6.962, 16.243], [1.171, 3.117, 16.898], [1.184, 6.953, 16.869], [6.354, 3.129, 17.405], [6.39, 6.938, 17.483], [2.608, 1.246, 17.593], [2.578, 5.053, 17.649], [4.959, 1.23, 18.194], [4.949, 5.061, 18.16], [0.314, 1.223, 18.83], [0.298, 5.069, 18.808], [3.031, 3.143, 19.297], [3.021, 6.928, 19.383], [5.894, 3.152, 19.879], [5.915, 6.919, 20.046], [0.742, 3.154, 20.438], [0.77, 6.913, 20.539], [4.479, 1.297, 20.722], [4.477, 4.996, 20.708], [2.151, 1.337, 21.335], [2.159, 4.95, 21.356]]}, "structure_relaxed_in_r2scan": {"lattice_angstrom": [[7.553, 0.0, 0.0], [0.0, 7.553, 0.0], [-2.491, 0.653, 35.793]], "species": ["Pd", "Pd", "Pd", "Pd", "Pd", "Pd", "Ga", "Ga", "Ga", "Ga", "Pd", "Pd", "Pd", "Pd", "Pd", "C", "C", "C", "C", "C", "C", "C", "C", "C", "C", "C", "C", "C", "C", "C", "C", "C", "C", "C", "C", "C", "C", "C", "C", "C", "C", "C", "C", "C", "C", "C", "C", "C", "C", "C", "C", "C", "C", "C", "C", "C", "C", "C", "C", "C", "C", "C", "C", "C", "C", "C", "C", "C", "C", "C", "C", "C", "C", "C", "C", "C", "C", "C", "C", "C", "C", "C", "C", "C", "C", "C", "C", "C", "C", "C", "C", "C", "C", "C", "C", "C", "C", "C", "C", "C", "C", "C", "C", "C", "C", "C", "C", "C", "C", "C", "C", "C", "C", "C", "C", "C", "C", "C", "C", "C", "C", "C", "C", "C", "C", "C", "C", "C", "C", "C", "C", "C", "C", "C", "C", "C", "C", "C", "C", "C", "C", "C", "C", "C", "C", "C", "C", "C", "C", "C", "C", "C", "C", "C", "C", "C", "C", "C", "C", "C", "C", "C", "C", "C", "C", "C", "C", "C", "C", "C", "C", "C", "C", "C", "C", "C", "C", "C", "C", "C", "C", "C", "C", "C", "C", "C", "C", "C", "C", "C", "C", "C", "C", "C", "C", "C", "C", "C", "C", "C", "C", "C", "C", "C", "C", "C", "C", "C", "C", "C", "C", "Pd", "Pd", "Pd", "Pd", "Pd", "Ga", "Ga", "Ga", "Ga", "Pd", "Pd", "Pd", "Pd", "Pd", "Pd", "Pd", "Pd", "Ga", "Ga", "Ga", "Ga", "Pd", "Pd", "Pd", "Pd", "Pd", "Pd", "Pd", "Pd", "Ga", "Ga", "Ga", "Ga", "Pd", "Pd", "Pd", "Pd", "Pd", "Pd", "Pd", "Pd", "Ga", "Ga", "Ga", "Ga", "Pd", "Pd"], "cartesian_positions_angstrom": [[1.75, 4.223, -14.094], [1.745, 0.809, -14.088], [6.378, 6.279, -13.542], [6.485, 2.527, -13.296], [3.705, 6.28, -13.043], [3.483, 2.521, -12.858], [1.212, 6.291, -12.875], [1.094, 2.517, -12.076], [5.03, 4.04, -11.676], [5.037, 1.004, -11.677], [7.395, 4.782, -11.316], [7.397, 0.256, -11.321], [2.584, 4.689, -11.258], [2.593, 0.34, -11.259], [5.041, 6.3, -10.569], [7.532, 6.294, -9.832], [2.54, 6.29, -9.839], [5.037, 1.718, -9.684], [0.004, 1.692, -9.691], [0.004, 3.343, -9.69], [2.513, 1.708, -9.66], [2.512, 3.328, -9.658], [5.038, 3.316, -9.684], [1.261, 6.297, -9.025], [3.688, 6.293, -8.954], [6.381, 6.294, -8.952], [3.778, 1.364, -8.878], [6.298, 3.675, -8.883], [6.297, 1.361, -8.883], [3.779, 3.671, -8.877], [1.255, 1.366, -8.869], [1.254, 3.67, -8.866], [3.781, 0.029, -8.088], [6.291, 0.028, -8.085], [1.258, 0.036, -8.079], [3.78, 5.006, -8.087], [6.289, 5.007, -8.083], [1.259, 5.002, -8.079], [6.297, 2.518, -7.885], [1.255, 2.517, -7.871], [3.779, 2.518, -7.878], [7.558, 5.022, -7.165], [7.557, 0.012, -7.165], [5.034, 0.004, -7.174], [2.515, 0.007, -7.165], [2.513, 5.031, -7.163], [5.032, 5.033, -7.174], [-0.001, 2.52, -7.036], [5.037, 2.517, -7.04], [2.519, 2.518, -7.035], [5.039, 6.296, -6.274], [7.553, 6.294, -6.28], [2.514, 6.296, -6.27], [7.551, 3.79, -6.206], [2.517, 1.243, -6.21], [7.55, 1.247, -6.209], [5.038, 1.241, -6.215], [2.517, 3.792, -6.211], [5.036, 3.795, -6.217], [3.777, 6.295, -5.368], [6.299, 6.294, -5.367], [1.254, 6.296, -5.365], [1.257, 1.243, -5.329], [1.259, 3.793, -5.328], [6.293, 1.242, -5.327], [3.778, 1.242, -5.332], [6.29, 3.794, -5.329], [3.778, 3.793, -5.332], [6.294, 5.043, -4.452], [1.259, 2.518, -4.448], [3.777, 5.043, -4.454], [6.294, 2.519, -4.448], [1.259, 7.547, -4.451], [3.777, 2.518, -4.45], [1.259, 5.043, -4.452], [3.777, 7.546, -4.453], [6.294, 7.545, -4.451], [0.0, 0.0, -3.561], [0.0, 2.518, -3.561], [0.0, 5.036, -3.561], [2.518, 0.0, -3.561], [2.518, 2.518, -3.561], [2.518, 5.036, -3.561], [5.036, 0.0, -3.561], [5.036, 2.518, -3.561], [5.036, 5.036, -3.561], [0.0, 1.259, -2.67], [0.0, 3.777, -2.67], [0.0, 6.294, -2.67], [2.518, 1.259, -2.67], [2.518, 3.777, -2.67], [2.518, 6.294, -2.67], [5.036, 1.259, -2.67], [5.036, 3.777, -2.67], [5.036, 6.294, -2.67], [1.259, 6.294, -1.78], [1.259, 1.259, -1.78], [1.259, 3.777, -1.78], [3.777, 6.294, -1.78], [3.777, 1.259, -1.78], [3.777, 3.777, -1.78], [6.294, 6.294, -1.78], [6.294, 1.259, -1.78], [6.294, 3.777, -1.78], [1.259, 7.553, -0.89], [1.259, 2.518, -0.89], [1.259, 5.036, -0.89], [3.777, 7.553, -0.89], [3.777, 2.518, -0.89], [3.777, 5.036, -0.89], [6.294, 7.553, -0.89], [6.294, 2.518, -0.89], [6.294, 5.036, -0.89], [2.518, 5.036, 0.0], [2.518, 0.0, 0.0], [2.518, 2.518, 0.0], [5.036, 5.036, 0.0], [5.036, 0.0, 0.0], [5.036, 2.518, 0.0], [7.553, 5.036, 0.0], [7.553, 0.0, 0.0], [7.553, 2.518, 0.0], [2.518, 6.294, 0.89], [2.518, 1.259, 0.89], [2.518, 3.777, 0.89], [5.036, 6.294, 0.89], [5.036, 1.259, 0.89], [5.036, 3.777, 0.89], [7.553, 6.294, 0.89], [7.553, 1.259, 0.89], [7.553, 3.777, 0.89], [3.777, 3.777, 1.78], [3.777, 6.294, 1.78], [3.777, 1.259, 1.78], [6.294, 3.777, 1.78], [6.294, 6.294, 1.78], [6.294, 1.259, 1.78], [1.259, 3.777, 1.78], [1.259, 6.294, 1.78], [1.259, 1.259, 1.78], [3.777, 5.036, 2.67], [3.777, 7.553, 2.67], [3.777, 2.518, 2.67], [6.294, 5.036, 2.67], [6.294, 7.553, 2.67], [6.294, 2.518, 2.67], [1.259, 5.036, 2.67], [1.259, 7.553, 2.67], [1.259, 2.518, 2.67], [5.036, 2.518, 3.561], [5.036, 5.036, 3.561], [5.036, 0.0, 3.561], [7.553, 2.518, 3.561], [7.553, 5.036, 3.561], [7.553, 0.0, 3.561], [2.518, 2.518, 3.561], [2.518, 5.036, 3.561], [2.518, 0.0, 3.561], [7.553, 3.761, 4.44], [2.517, 3.762, 4.439], [2.518, 6.308, 4.439], [5.035, 6.309, 4.441], [7.554, 6.31, 4.44], [5.034, 3.762, 4.441], [7.553, 1.259, 4.475], [2.517, 1.259, 4.472], [5.037, 1.259, 4.475], [1.258, 3.764, 5.32], [6.295, 6.309, 5.322], [3.776, 6.308, 5.322], [3.775, 3.763, 5.322], [1.26, 6.307, 5.32], [6.295, 3.762, 5.322], [3.776, 1.259, 5.381], [1.259, 1.26, 5.382], [6.296, 1.258, 5.385], [1.257, 5.036, 6.149], [6.297, 5.036, 6.151], [3.776, 5.035, 6.15], [3.775, -0.008, 6.274], [1.26, 7.544, 6.271], [6.296, 2.525, 6.279], [1.263, 2.527, 6.274], [3.771, 2.524, 6.274], [6.296, 7.546, 6.279], [2.512, 5.038, 6.986], [5.039, 5.035, 6.989], [7.556, 5.035, 6.998], [2.516, 2.552, 7.19], [7.549, 7.525, 7.194], [5.043, 2.544, 7.191], [5.043, 7.526, 7.194], [2.515, 7.521, 7.184], [7.55, 2.546, 7.194], [2.514, 6.193, 7.978], [2.515, 3.884, 7.978], [5.038, 3.878, 7.984], [7.554, 6.193, 7.994], [5.036, 6.192, 7.985], [7.554, 3.877, 7.995], [0.088, 1.259, 8.061], [4.947, 1.26, 8.063], [2.52, 1.256, 8.135], [3.771, 5.846, 8.77], [3.774, 4.225, 8.768], [1.263, 5.862, 8.798], [1.263, 4.21, 8.798], [6.294, 4.236, 8.793], [6.294, 5.836, 8.793], [3.799, 1.263, 8.948], [1.238, 1.26, 8.942], [6.302, 1.252, 9.677], [3.848, 2.862, 10.368], [3.858, 7.214, 10.37], [1.106, 2.773, 10.425], [1.106, 7.297, 10.43], [6.296, 3.512, 10.783], [6.302, 6.546, 10.787], [2.368, 5.039, 11.193], [2.482, 1.261, 11.98], [4.754, 5.029, 11.973], [4.98, 1.276, 12.152], [0.201, 5.019, 12.404], [0.1, 1.278, 12.659], [3.028, 6.753, 13.206], [3.025, 3.323, 13.208], [5.884, 3.249, 13.738], [5.898, 6.828, 13.68], [0.683, 3.201, 14.27], [0.687, 6.877, 14.245], [4.561, 1.26, 14.582], [4.512, 5.051, 14.645], [2.114, 1.263, 14.919], [2.091, 5.04, 15.124], [6.854, 1.243, 15.589], [6.834, 5.07, 15.711], [3.92, 3.122, 16.212], [3.961, 6.969, 16.205], [1.109, 3.133, 16.858], [1.144, 6.96, 16.83], [6.257, 3.14, 17.242], [6.315, 6.95, 17.358], [2.538, 1.256, 17.552], [2.481, 5.066, 17.661], [4.921, 1.246, 18.076], [4.887, 5.072, 18.048], [0.187, 1.237, 18.706], [0.143, 5.082, 18.691], [3.062, 3.138, 19.192], [3.086, 6.96, 19.317], [5.872, 3.166, 19.78], [5.899, 6.944, 19.993], [0.741, 3.159, 20.261], [0.794, 6.939, 20.321], [4.47, 1.328, 20.658], [4.469, 5.006, 20.638], [2.126, 1.377, 21.217], [2.121, 4.954, 21.175]]}}], "notes_on_the_results": {"notes": ["the search could add or remove atoms at the chemical potentials given, as if from a reservoir, and the interface energy includes what that gained; had the two crystals been their only source, with pure elements left over, the same cells would give 4.70 J/m², or less if those elements reacted in turn"]}, "run_times": ["structure search with the learned potential PET-MAD (258 atoms): 1,331 s on 16 vCPUs (AMD EPYC).", "r²SCAN relaxation in our DFT code (258 atoms): 1,085 s on 16 vCPUs (Intel Xeon).", "r²SCAN single point in our DFT code (258 atoms): 1,583 s on 16 vCPUs (Intel Xeon)."]}